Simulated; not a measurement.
{"material": "amorphous SiO₂/largely crystalline HfO₂ with an oxide layer of 75% Ga and 25% Al", "family": "dipole layers between amorphous silica and largely crystalline hafnia", "design": {"dopant": "Al", "codopant": "Ga", "share": 75}, "added_cations_1e14_per_cm2": {"Al": 1.81, "Ga": 5.44}, "method": "Learned potentials made this structure. NEP89 quenched the two films, and PET-MAD relaxed them, and then, with every mass set to 25 u, melted the middle of the stack at 5000 K, held it at 3200 K for 4.5 ps, cooled it to 1400 K in 9 ps and then to 100 K, and relaxed it. r²SCAN at 500 eV (PAW, Γ point, dipole correction) then relaxed it for up to 12 steps, towards 0.12 eV/Å. Atoms tagged 0 stayed where the potentials put them, and those tagged 2 moved as one body. The undoped stacks' and crystalline oxides' values were calculated beforehand in the DFT code, with the same PAW files. A threshold shift is the vacuum step of a blank, which is the same stack with a layer of HfO₂, less this stack's.", "check_against_measurements": "This method missed its check: for six elements, differences between mean shifts were 0.32 V off, where 0.25 was allowed and predicting no change gives 0.44. That supports a large change's direction, and not its size. The other quantities are unchecked. Measured with Al alone, in other stacks: +40 mV for each 10¹⁴/cm² (Suarez-Segovia et al., IEEE Electron Device Letters), and +0.12 V for 0.56 nm of its oxide (Zheng et al., IEEE Transactions on Electron Devices, 2022). No measured shift was compared for Ga.", "limits": "There is no silicon channel, gate metal or fixed charge, and the layer was put at the interface by hand. The potentials have no explicit long-range electrostatics. PET-MAD's energies favour large dipoles more than r²SCAN's do, so it probably exaggerates differences between layers. The slab's free faces can set its gap. The melt's height is fixed by an assumed volume for each oxide, which the added thickness mostly repeats.", "note": "This is one small glass. Its step scatters from glass to glass by 0.6 to 1.2 V, depending on the layer, so only the mean of many is a prediction. A state's shares are as the DFT code divides it among the atoms, and another division would give other shares.", "zero_of_the_shifts": "The blank only adds HfO₂ to HfO₂, which should shift nothing, yet its vacuum step lies 0.26 ± 0.05 V from that of the stack with no layer, for an unknown cause. So the zero of these shifts is unsure by about that much, and those from the blank were mostly more negative than the measured ones.", "threshold_shift_of_all_cells_V": {"mean": 0.098, "standard_error": 0.073, "cells": 128, "mean_from_the_stack_with_no_layer": 0.363}, "r2SCAN": {"vacuum_step_hafnia_less_silica_eV": -2.259, "slab_gap_eV": 3.828, "highest_filled_state_shares": {"O": 0.96, "Si": 0.02, "Hf": 0.01, "Al": 0.0, "Ga": 0.01}, "lowest_empty_state_shares": {"O": 0.44, "Si": 0.01, "Hf": 0.48, "Al": 0.01, "Ga": 0.06}, "threshold_shift_V": 0.636, "largest_force_left_eV_per_angstrom": 0.078, "dopants": {"Al": {"effective_coordination_number": 3.94, "oxygen_bond_angstrom": 1.765, "share_of_its_oxygens_on_Si": 0.12, "share_of_its_oxygens_on_Hf": 0.75}, "Ga": {"effective_coordination_number": 3.9, "oxygen_bond_angstrom": 1.854, "share_of_its_oxygens_on_Si": 0.38, "share_of_its_oxygens_on_Hf": 0.67}}, "Si_O_Si_bridges": 39, "oxygens_on_one_Si": 18, "O_O_bonds": 0}, "structure_from_the_learned_potentials": {"cell_angstrom": [10.5, 10.5, 28.0], "elements": "O Si O Si O O O Si Si Si Si O O O O O O O Si O O O O O O O O Si Si O O O Si Si Si Si O O O O O Si O Si Si O O Si O O O Si Si Si O O Si O O O O O O O O O O Si Si O O Si O O O O Hf O Hf O Hf O O O O O O O Hf O O O O Hf O Hf Hf Hf Hf Hf O O O O O O O O Hf Hf O O O O O O O O Hf Hf O O Hf O Hf O O Hf O Hf O Hf O O Hf O Hf O Hf Hf O Hf O O Al O O O Ga Al Ga O O Ga O O Ga O O O Ga O Ga O", "tags": "11100011011101111000110011011101001011001111000111100000000100000100000112211211111112122112122122112222121111211122211212222222211211212212112211111111111111111111", "positions_angstrom": [[0.689, 5.121, 11.577], [4.089, 2.735, 18.407], [8.771, 9.922, 13.914], [8.991, 2.382, 6.117], [5.299, 9.043, 7.016], [9.316, 6.219, 5.031], [7.045, 9.522, 11.876], [8.825, 1.968, 10.684], [4.609, 7.704, 7.599], [1.292, 2.911, 14.095], [7.706, 0.111, 12.922], [1.795, 10.111, 9.822], [9.418, 9.768, 7.378], [3.608, 0.418, 12.469], [6.916, 5.621, 9.416], [0.429, 1.637, 14.635], [4.243, 5.151, 9.449], [3.86, 3.095, 7.904], [1.38, 1.75, 6.476], [6.755, 5.609, 5.023], [0.039, 6.787, 13.878], [4.912, 7.605, 9.181], [10.026, 8.776, 5.03], [5.055, 3.831, 5.764], [0.284, 4.189, 14.281], [7.384, 2.44, 9.972], [8.08, 2.36, 7.47], [5.449, 6.182, 9.84], [0.32, 4.449, 10.175], [1.747, 2.414, 12.598], [10.437, 7.407, 7.228], [8.504, 1.329, 12.138], [5.292, 5.45, 5.697], [2.692, 6.386, 6.048], [2.605, 0.822, 9.182], [8.342, 5.941, 8.656], [5.545, 6.59, 11.421], [9.667, 5.373, 9.413], [0.071, 2.704, 6.389], [8.96, 0.892, 5.412], [1.721, 4.246, 9.311], [3.185, 1.904, 11.968], [10.026, 3.046, 10.575], [0.871, 9.157, 10.733], [9.948, 10.167, 5.88], [8.339, 5.241, 7.216], [8.464, 3.611, 5.198], [7.699, 1.407, 8.714], [9.011, 0.797, 9.517], [0.306, 9.966, 12.015], [8.168, 2.751, 19.171], [4.161, 2.634, 6.382], [5.199, 0.071, 7.531], [8.218, 5.172, 5.597], [0.951, 0.298, 5.877], [2.693, 2.35, 5.71], [10.4, 7.28, 5.598], [2.547, 5.174, 7.141], [3.906, 0.121, 8.509], [10.247, 8.607, 9.676], [8.208, 7.57, 8.497], [5.4, 6.366, 7.064], [3.919, 6.022, 5.013], [6.625, 0.3, 8.238], [1.715, 1.569, 8.039], [3.036, 1.855, 10.353], [4.995, 1.237, 6.405], [9.597, 8.398, 8.228], [3.162, 4.442, 8.468], [3.12, 7.67, 6.942], [1.366, 6.71, 5.196], [9.748, 5.434, 14.384], [5.25, 5.179, 14.258], [1.772, 9.683, 22.982], [1.773, 6.186, 22.987], [3.747, 4.141, 17.703], [1.773, 7.752, 15.432], [1.77, 2.683, 22.983], [7.184, 0.998, 18.826], [2.083, 9.277, 14.196], [4.482, 9.814, 17.459], [0.706, 6.236, 19.416], [6.559, 0.701, 13.868], [3.126, 6.339, 18.666], [0.793, 1.214, 17.36], [4.177, 4.436, 20.973], [0.15, 9.257, 15.809], [9.426, 4.441, 20.972], [2.922, 7.934, 22.558], [5.533, 8.01, 17.562], [2.857, 2.744, 19.491], [9.43, 7.933, 20.973], [8.263, 5.937, 18.932], [2.919, 0.934, 22.555], [6.697, 0.936, 21.17], [9.854, 6.229, 17.735], [0.336, 9.684, 21.453], [5.587, 6.185, 21.457], [2.053, 8.056, 18.825], [0.196, 10.289, 13.982], [9.423, 0.94, 20.97], [1.452, 4.436, 21.168], [9.463, 9.688, 22.921], [9.461, 2.688, 22.923], [5.82, 6.105, 19.337], [9.464, 6.185, 22.929], [3.664, 6.726, 15.889], [6.298, 9.705, 19.33], [7.029, 7.773, 18.915], [7.04, 4.422, 18.669], [6.701, 4.437, 21.167], [4.496, 10.422, 15.445], [2.8, 8.83, 16.951], [0.916, 7.333, 17.24], [4.173, 0.935, 20.973], [7.024, 6.185, 22.986], [4.214, 9.686, 22.931], [8.852, 0.615, 17.837], [9.829, 2.548, 17.783], [8.168, 0.936, 22.555], [6.224, 0.692, 17.097], [4.214, 6.183, 22.926], [8.173, 7.934, 22.557], [1.456, 7.935, 21.167], [2.919, 4.433, 22.557], [7.02, 2.687, 22.984], [6.704, 7.934, 21.169], [5.583, 2.686, 21.457], [7.022, 9.684, 22.983], [1.898, 0.92, 18.936], [3.196, 9.739, 19.147], [5.584, 9.684, 21.458], [0.448, 2.584, 19.417], [8.09, 3.625, 16.878], [0.334, 2.686, 21.454], [6.16, 5.306, 16.969], [8.171, 4.436, 22.556], [1.448, 0.935, 21.166], [6.969, 4.431, 15.328], [0.336, 6.186, 21.457], [5.608, 2.7, 19.083], [1.986, 4.605, 18.946], [4.179, 7.941, 20.976], [4.21, 2.685, 22.925], [5.868, 1.065, 15.377], [0.443, 4.386, 17.617], [5.695, 2.828, 15.234], [4.833, 8.199, 13.574], [4.574, 6.244, 17.451], [4.223, 6.599, 14.212], [4.28, 3.551, 14.131], [4.303, 2.977, 12.435], [1.716, 7.899, 11.277], [1.275, 6.582, 12.399], [9.299, 5.87, 15.906], [0.583, 9.626, 19.103], [5.93, 8.185, 12.08], [8.27, 4.924, 13.893], [2.553, 6.551, 13.733], [3.706, 1.312, 17.733], [9.948, 9.628, 17.465], [8.768, 8.187, 17.912], [3.811, 9.809, 13.837], [2.663, 3.272, 14.902]]}, "structure_after_r2SCAN": {"cell_angstrom": [10.5, 10.5, 28.0], "elements": "O Si O Si O O O Si Si Si Si O O O O O O O Si O O O O O O O O Si Si O O O Si Si Si Si O O O O O Si O Si Si O O Si O O O Si Si Si O O Si O O O O O O O O O O Si Si O O Si O O O O Hf O Hf O Hf O O O O O O O Hf O O O O Hf O Hf Hf Hf Hf Hf O O O O O O O O Hf Hf O O O O O O O O Hf Hf O O Hf O Hf O O Hf O Hf O Hf O O Hf O Hf O Hf Hf O Hf O O Al O O O Ga Al Ga O O Ga O O Ga O O O Ga O Ga O", "tags": "11100011011101111000110011011101001011001111000111100000000100000100000112211211111112122112122122112222121111211122211212222222211211212212112211111111111111111111", "positions_angstrom": [[0.664, 5.103, 11.561], [4.186, 2.624, 18.204], [8.89, 9.978, 13.946], [8.991, 2.382, 6.117], [5.299, 9.043, 7.016], [9.316, 6.219, 5.031], [7.323, 9.392, 11.794], [8.85, 1.96, 10.652], [4.609, 7.704, 7.599], [1.483, 2.883, 14.036], [7.844, 0.048, 12.861], [1.791, 10.164, 9.826], [9.418, 9.768, 7.378], [3.73, 0.414, 12.35], [6.918, 5.604, 9.407], [0.602, 1.621, 14.574], [4.238, 5.149, 9.455], [3.86, 3.095, 7.904], [1.38, 1.75, 6.476], [6.755, 5.609, 5.023], [0.232, 6.734, 13.814], [4.925, 7.598, 9.182], [10.026, 8.776, 5.03], [5.055, 3.831, 5.764], [0.502, 4.17, 14.254], [7.393, 2.418, 9.981], [8.08, 2.36, 7.47], [5.457, 6.165, 9.821], [0.316, 4.44, 10.143], [1.892, 2.418, 12.526], [10.437, 7.407, 7.228], [8.591, 1.31, 12.113], [5.292, 5.45, 5.697], [2.692, 6.386, 6.048], [2.62, 0.842, 9.163], [8.342, 5.941, 8.656], [5.571, 6.575, 11.406], [9.666, 5.38, 9.41], [0.071, 2.704, 6.389], [8.96, 0.892, 5.412], [1.725, 4.251, 9.308], [3.323, 1.913, 11.878], [10.048, 3.032, 10.529], [0.915, 9.135, 10.677], [9.948, 10.167, 5.88], [8.339, 5.241, 7.216], [8.464, 3.611, 5.198], [7.702, 1.402, 8.705], [9.028, 0.796, 9.487], [0.348, 9.879, 11.993], [8.274, 2.609, 18.942], [4.161, 2.634, 6.382], [5.199, 0.071, 7.531], [8.218, 5.172, 5.597], [0.951, 0.298, 5.877], [2.693, 2.35, 5.71], [10.4, 7.28, 5.598], [2.547, 5.174, 7.141], [3.906, 0.121, 8.509], [10.26, 8.599, 9.665], [8.208, 7.57, 8.497], [5.4, 6.366, 7.064], [3.919, 6.022, 5.013], [6.625, 0.3, 8.238], [1.715, 1.569, 8.039], [3.109, 1.896, 10.282], [4.995, 1.237, 6.405], [9.597, 8.398, 8.228], [3.162, 4.442, 8.468], [3.12, 7.67, 6.942], [1.366, 6.71, 5.196], [9.901, 5.356, 14.189], [5.487, 5.14, 14.08], [1.826, 9.542, 22.749], [1.828, 6.044, 22.753], [3.862, 4.032, 17.496], [1.938, 7.606, 15.211], [1.825, 2.542, 22.749], [7.313, 0.857, 18.63], [2.219, 9.192, 14.04], [4.592, 9.68, 17.273], [0.779, 6.104, 19.181], [6.571, 0.53, 13.705], [3.22, 6.21, 18.453], [0.931, 1.077, 17.163], [4.232, 4.294, 20.74], [0.314, 9.146, 15.663], [9.481, 4.3, 20.738], [2.977, 7.793, 22.325], [5.636, 7.873, 17.337], [2.939, 2.641, 19.271], [9.485, 7.792, 20.74], [8.361, 5.801, 18.716], [2.974, 0.793, 22.322], [6.752, 0.795, 20.936], [9.928, 6.097, 17.49], [0.391, 9.542, 21.22], [5.642, 6.044, 21.224], [2.144, 7.918, 18.577], [0.339, 10.263, 13.932], [9.478, 0.799, 20.737], [1.506, 4.294, 20.935], [9.518, 9.546, 22.688], [9.516, 2.547, 22.689], [5.902, 5.96, 19.104], [9.519, 6.044, 22.695], [3.806, 6.579, 15.672], [6.385, 9.559, 19.109], [7.117, 7.625, 18.683], [7.152, 4.273, 18.443], [6.756, 4.296, 20.934], [4.557, 10.391, 15.314], [2.926, 8.67, 16.758], [1.029, 7.126, 16.97], [4.228, 0.794, 20.739], [7.079, 6.044, 22.752], [4.269, 9.545, 22.697], [8.97, 0.469, 17.631], [9.946, 2.412, 17.537], [8.223, 0.795, 22.321], [6.348, 0.586, 16.918], [4.269, 6.042, 22.693], [8.228, 7.793, 22.324], [1.511, 7.794, 20.933], [2.974, 4.292, 22.323], [7.075, 2.546, 22.75], [6.759, 7.793, 20.935], [5.638, 2.545, 21.223], [7.077, 9.543, 22.75], [2.013, 0.793, 18.732], [3.293, 9.59, 18.941], [5.639, 9.543, 21.224], [0.53, 2.453, 19.189], [8.232, 3.466, 16.661], [0.389, 2.544, 21.22], [6.319, 5.186, 16.758], [8.226, 4.295, 22.323], [1.503, 0.793, 20.933], [7.22, 4.39, 15.105], [0.391, 6.045, 21.224], [5.697, 2.585, 18.885], [2.063, 4.485, 18.711], [4.234, 7.8, 20.742], [4.265, 2.544, 22.692], [5.962, 0.996, 15.223], [0.532, 4.258, 17.381], [5.915, 2.765, 15.062], [4.996, 8.191, 13.477], [4.694, 6.079, 17.241], [4.419, 6.533, 13.999], [4.485, 3.517, 14.022], [4.458, 2.973, 12.32], [1.81, 7.874, 11.127], [1.418, 6.552, 12.249], [9.236, 5.725, 15.677], [0.668, 9.475, 18.889], [6.089, 8.167, 11.989], [8.489, 4.806, 13.582], [2.762, 6.466, 13.492], [3.821, 1.181, 17.573], [10.038, 9.486, 17.272], [8.866, 8.042, 17.688], [3.928, 9.775, 13.692], [2.878, 3.204, 14.816]]}, "run_times": ["melt and quench of 2 cells with the learned potential PET-MAD, 64 runs (164 atoms): 2,758 to 4,999 s each on 4 vCPUs (AMD EPYC, Intel Xeon).", "r²SCAN relaxation, 128 runs (164 atoms): 114 to 558 s each on 16 vCPUs (AMD EPYC, Intel Xeon).", "HSE06 single point, 4 runs (164 atoms): 427 to 525 s each on 16 vCPUs (AMD EPYC)."]}